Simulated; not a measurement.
{"film": "amorphous In–Ga oxide (In:Ga = 1:2)", "defect": "an oxygen vacancy", "method": "Plane-wave PAW DFT in VASP 6.6.1, with the potentials In_d, Ga_d_GW, Zn, O and H, at 450 eV, in a periodic amorphous cell of about 72 metal atoms, made self-consistent at the one k-point (¼, ¼, ¼). Each run begins with a rough one in PBEsol, which in a charged cell gives a BRMIX warning, as it starts from neutral atoms. Every run is a single point at a structure that r²SCAN relaxed in our DFT code, in a cell that a learned potential had quenched. A defect's structure is a minimum from a search about one site. It needn't be the lowest there, nor its charge the stable one. The cell has one defect for about 100 O, and a uniform background cancels any charge. Its O are matched to the perfect film's by the least movement, which also names any vacant site, and a distance from the defect is from the nearest of that site and its H. r²SCAN and LAK are meta-GGAs, and HSE06 is a screened hybrid. A shift is a core electron's binding energy, as XPS sees it, less its element's mean in the perfect cell. An initial-state shift has no hole, and is that of the depth of r²SCAN's 1s level, for the metals too. A shift with the hole comes from the cost in total energy of taking an electron from one atom's O 1s, In 3d, Ga 2p or Zn 2p shell and out of the cell, while the valence electrons relax, without spin, and the atoms and the other core electrons are held. That cost less the 1s level's depth is set against its mean over eight O, or two atoms of that metal, drawn at random from the perfect cell, and the difference is added to the initial-state shift. A defect's cell is aligned with the perfect one on the levels of the half of the atoms that lie furthest from the defect. The atoms described are any hydroxyl's O, the nearest metal to any H on metal and, where electrons are trapped, the nearby metal or pair of metals whose spheres gain most s electrons in r²SCAN. Beside an H, those must also match the metals that hold the electrons in our DFT code. If that leaves no O or no metal, the most changed one is added, which is that within 4 Å whose 1s level the defect moves most, up or down. In, Ga and Zn count as bonded to O within 2.65, 2.35 and 2.5 Å, and to H within 2.45, 2.2 and 2.25, and H to O within 1.3.", "film's_making": "The film is modelled by 8 cubic, periodic and stoichiometric cells of 180 atoms, with no surface and no hydrogen of their own. A learned potential cooled each from a melt, at 10 K/ps from 1,900 to 700 K, at no pressure. r²SCAN relaxed the cells to zero pressure, though a cube keeps a shear stress of about 1 GPa, and aged them: it put a vacancy (neutral, and +2) or a proton at each O, or a hydride beside each metal atom, relaxed, undid that and relaxed again, and kept any form that was over 0.04 eV lower with no O–O or metal–metal bond. A wider search can still find lower ones. A sputtered or ALD film isn't made so, and its structure may differ.", "known_errors": "An initial-state shift can have the wrong sign beside a defect: in our first 450 or so defects, r²SCAN's hole added 0.4 to 1.0 eV at a hydroxyl, and took 0.3 to 1.0 eV from a metal with trapped electrons, 0.2 ± 0.1 from a hydride's metal and 0.1 ± 0.2 from an O beside a vacancy. Beside a charged defect that was alone, with no free carriers, the shifts would be roughly 0.2 eV higher for each positive charge and lower for each negative one, which can be 100% of them, and that isn't added. The few drawn atoms leave the zero of the shifts with a hole unsure by about 0.04 eV, or 8% of a shift of 0.5 eV. In five defects' cells, a cutoff of 600 eV or four k-points moved r²SCAN's shifts by at most 0.01 eV, or 2% of their mean size. Between gases, such shifts were within about 5% of those of PySCF with all electrons, though each metal had only two or three gases. No larger cell was tried, and no second code has repeated a film.", "lab_check": "Against hydroxyls' measured O 1s shifts in eight crystalline hydroxides and oxyhydroxides, r²SCAN's were 14% (0.16 eV) off on average, mostly too small, which passes our bar of 25%. LAK's and HSE06's were 12% off. In amorphous InGaZnO₄, ZnGa₂O₄ and ZnAl₂O₄, seven separations of O 1s from a metal's line, less the same in that metal's own oxide, were 92% (0.23 eV) off in r²SCAN, which misses that bar, though the sources themselves scatter by 0.1 to 0.3 eV. The shifts of metal–metal bonds in GaSe and InSe had the right sign and were 33% too small, but are too few for a test. No shift at a vacancy or a hydride was checked.", "series": "XPS shifts: oxygen vacancies in amorphous In–Ga oxide (In:Ga = 1:2)", "cell": {"name": "cell 2, site 164", "atoms_with_no_defect": "In24 Ga48 O108", "side_Å": 13.1, "film's_density_g/cm³": 5.82}, "charge": "+2", "metals_about_the_vacant_site_in_the_perfect_film": "In2Ga", "atoms_within_4_Å_of_the_defect_or_described_below,_by_their_numbers_in_this_cell,_xyz_in_Å": "the vacant site: 0.00 0.00 0.00; O 102: 1.51 1.19 0.51; Ga 46: 1.81 -0.49 0.97; O 164: -2.14 0.61 -0.05; In 7: -0.69 2.28 0.18; In 1: -2.23 -1.43 0.46; O 163: 1.71 -0.04 -2.19; O 97: 1.01 -0.74 2.55; Ga 35: 0.15 0.67 -2.95; O 167: 2.42 -1.86 -0.05; O 171: -0.26 2.27 -2.09; O 144: -1.42 -0.25 -2.84; O 78: -2.09 -0.51 2.52; Ga 69: 2.05 -1.87 -1.91; O 178: -1.61 2.06 2.23; In 21: -0.52 0.59 3.58; Ga 68: -3.05 0.25 -2.02; O 84: 0.98 3.54 -0.14; Ga 24: -3.19 1.08 1.63; Ga 25: 2.82 2.51 0.20; O 157: 0.62 -2.62 -2.80; O 166: -1.80 -3.18 1.35; O 79: 0.60 -3.90 0.37; O 134: -3.53 -1.38 -1.18", "atoms": [{"line": "O 1s of atom 134", "is": "the most changed O within 4 Å", "neighbours_(and_how_many_O_each_metal_has)": "Ga at 1.89 Å (5 O), Ga at 2.07 Å (5 O), In at 2.09 Å (5 O), In at 2.22 Å (6 O)", "from_the_defect_Å": 3.97, "in_the_perfect_film": "Ga at 1.98 Å (6 O), In at 2.12 Å (5 O), In at 2.12 Å (5 O), Ga at 2.34 Å (5 O)", "moved_from_there_Å": 0.48, "initial-state_shift_in_r²SCAN_eV": 0.4, "of_which_the_change_from_the_perfect_film_eV": 0.92, "shift_with_the_hole_eV": {"r²SCAN": 0.31, "LAK": 0.29, "HSE06": 0.33}}, {"line": "Ga 2p of atom 46", "is": "the most changed metal within 4 Å", "neighbours": "O at 1.77, 1.78 and 1.82 Å; nearest metal Ga at 3.20 Å", "from_the_defect_Å": 2.11, "in_the_perfect_film": "O at 1.82, 1.84, 1.85 and 1.90 Å; nearest metal Ga at 3.07 Å", "moved_from_there_Å": 0.3, "initial-state_shift_in_r²SCAN_eV": 1.08, "of_which_the_change_from_the_perfect_film_eV": 1.15, "shift_with_the_hole_eV": {"r²SCAN": 1.08, "LAK": 1.0, "HSE06": 1.2}}], "other_atoms_within_4_Å": {"columns": "the atom (and its neighbours), its distance from the defect in Å, its initial-state shift in r²SCAN, and the change in that from the perfect film, in eV", "rows": ["O 102 (InGa2, was Ga3) 1.99 0.45 0.28", "O 164 (In2Ga2) 2.22 0.68 0.81", "In 7 (6 O) 2.39 0.63 0.34", "In 1 (5 O) 2.69 0.66 0.55", "O 163 (Ga3) 2.78 0.84 0.23", "O 97 (In2Ga) 2.84 0.55 0.44", "Ga 35 (4 O) 3.03 0.20 0.06", "O 167 (InGa2) 3.05 1.15 0.66", "O 171 (In2Ga2) 3.10 0.44 -0.04", "O 144 (InGa2) 3.18 0.19 0.57", "O 78 (In3Ga) 3.31 -0.16 0.22", "Ga 69 (4 O) 3.37 0.54 0.28", "O 178 (In3Ga) 3.44 0.48 0.18", "In 21 (6 O) 3.66 0.58 0.06", "Ga 68 (5 O, was 6 O) 3.67 0.12 0.53", "O 84 (In2Ga2) 3.68 0.07 -0.18", "Ga 24 (5 O) 3.75 0.41 0.40", "Ga 25 (5 O) 3.78 0.27 0.10", "O 157 (InGa2) 3.88 -0.02 0.07", "O 166 (In2Ga) 3.89 0.08 0.26", "O 79 (In2Ga) 3.96 -0.17 0.21"]}, "initial-state_shifts_in_r²SCAN_of_the_cell's_107_O": {"mean_change_from_the_perfect_film_of_the_14_within_4_Å_eV": 0.33, "greatest_eV": {"here": 1.15, "at_the_same_sites_in_the_perfect_film": 0.82}, "number_over_+0.8_eV": {"here": 4, "at_the_same_sites_in_the_perfect_film": 1}}, "rough_addition_to_the_shifts_beside_the_defect_if_it_were_alone,_with_no_background_or_free_carriers,_as_a_point_charge_in_the_film's_calculated_static_permittivity_eV": 0.4, "mean_seconds_for_one_hole_on_16_vCPUs,_with_the_last_two_starting_from_r²SCAN's_orbitals": {"the start in PBEsol": 286, "r²SCAN": 480, "LAK": 573, "HSE06": 2942}, "run_times": ["r²SCAN ground state, with core levels and field gradients, in VASP, 2 runs (179 to 180 atoms): 681 to 780 s each on 16 vCPUs (AMD EPYC, Intel Xeon).", "single points with a core hole in r²SCAN, then LAK, then HSE06, in VASP, 2 runs (179 atoms): 3,963 to 4,600 s each on 16 vCPUs (AMD EPYC).", "LAK ground state, with core levels and field gradients, in VASP (179 atoms): 835 s on 16 vCPUs (AMD EPYC).", "HSE06 ground state, with core levels and field gradients, in VASP (179 atoms): 5,071 s on 16 vCPUs (AMD EPYC)."]}